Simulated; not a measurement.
{"step": "Si–F + H₂O → Si–OH + HF", "site": "a dangling bond on Si, backed by three O", "place": "4.3 Å into the amorphous SiO₂ from interface 2, strained Si₀.₇₅Ge₀.₂₅(110) under SiO₂", "stack": "SiO₂ on strained Si₀.₇₅Ge₀.₂₅(110)", "series": ["water at one passivated site (at H127, a dangling bond on Si, backed by three O) in a stack of SiO₂ on strained Si₀.₇₅Ge₀.₂₅(110), by the passivant", "the step X–F + H₂O → X–OH + HF (X is the site's own atom), at the dangling bonds in a stack of SiO₂ on strained Si₀.₇₅Ge₀.₂₅(110)"], "model": "The clean cell has 231 atoms and is 10.9 × 11.5 Å in the plane. It repeats 19 Å of Si₀.₇₅Ge₀.₂₅ and 12 Å of amorphous SiO₂, with no vacuum. In the plane the Si₀.₇₅Ge₀.₂₅ has r²SCAN's lattice constant of Si (a = 5.444 Å). The alloy has its share of Ge in each plane, at random, but its atoms that bond to the film's anions are all Si, and so are those that bear H. Its band edges are those of a 16-atom cell, which in r²SCAN lay within 0.06 eV (about 10% of the gap) of the mean of six random 64-atom ones. The film is one small, fully bonded network of about 2.3 g/cm³, which stands in for the glass. The channel's atoms with one, two and three bonds to O number 10, 1 and 0 at interface 1, and 10, 0 and 0 at interface 2. The cell has the bonds of a model of SiO₂ on Si(110). That is one of 48 networks that were annealed by switching bonds under a model of springs, with six H atoms on chosen sorts of site. The learned potential PET-MAD relaxed the lowest, and r²SCAN chose among eight for a low energy, a clean gap, a small field in the channel and a usual density. The cell was aged until 47 anneals and pushes with PET-MAD proposed nothing that r²SCAN put 0.01 eV lower. r²SCAN then relaxed its atoms and its period. A real interface has many local structures, and this is only one.", "method": "Plane-wave PAW DFT in our DFT code, with waves that fade out about a cutoff of 510 eV and end at 561, the one k-point (¼, ¼, ¼) and 0.01 eV of Gaussian smearing. A model of springs sketched routes for this step, with its possible partners and the sides from which they meet. A learned potential followed those, and proposed 4 routes. The meta-GGA r²SCAN took a single point at each one's top, and relaxed the ends of each, with all atoms free in a fixed lattice. It ran a climbing-image nudged elastic band of five inner images on 2 of them, and the one with about the lowest top is given, with a preference for the named bonds and for low ends. The screened hybrid HSE06 then relaxed that route's ends and band again. The values in the double range-separated hybrid HISS are single points on HSE06's structures. The values in r²SCAN+rVV10 and the GGA RPBE are single points on r²SCAN's structures. The periodic images of each stage's fitted dipole are removed by this study's own model of layered dielectrics. Every functional's start, top and end were solved with a search for lower electronic states. This is one step at one site of one model, and another mechanism can be lower. The energies have no vibrations, tunnelling or temperature.", "known_errors": "Against 10 measured activation energies of H₂'s reaction with dangling bonds and of the H's loss, with zero-point terms, HSE06 was 0.35 eV off on average (16% of their size). That missed our marks, but beat predicting no change between like cases. The others' mean misses were: HISS 0.36 eV (17%), r²SCAN 0.39 eV (18%). At the Si and Ge of a channel, its barriers counted from H₂ in the gas were on average 0.33 eV too low (21%), and its energies to free an H atom 0.48 eV too high (18%). Some of the measured barriers count from H₂ dissolved in the oxide, which could move that first error by 0.1 eV (6%) either way. Those are all in Si, SiGe, SiC or SiO₂, and no other material's, passivant's or step's energy was checked. In 162 cases drawn at random, a wider search from another seed found a top over 0.1 eV lower in r²SCAN for 11, by up to 1.05 eV (65% of its barrier). In 124 cases, VASP's r²SCAN barrier on the same structures differed by 0.01 eV on average (0.9%). A site alone was relaxed once from the clean stack's structure, with no search for lower forms. ", "conventions": "The reaction energy is the end's less the start's. Each is this route's own local minimum, with the reactants or the products side by side, and their lowest form can lie well under it. Atoms keep their numbers in the clean stack, but for added ones and the site's own H, which follow those, and z runs across the layers. Each near atom is given in one periodic image, so a bond may cross the cell's edge. An IAO charge is an atom's charge in our DFT code's intrinsic atomic orbitals.", "bonds_in_HSE06": {"broken": ["Si126–F232", "O233–H235"], "formed": ["Si126–O233", "F232–H235"]}, "barrier_eV": {"HSE06": 1.26, "HISS": 1.39, "r²SCAN": 1.29, "r²SCAN+rVV10": 1.29, "RPBE": 1.22}, "reverse_barrier_eV": {"HSE06": 0.76, "HISS": 0.84, "r²SCAN": 0.74, "r²SCAN+rVV10": 0.75, "RPBE": 0.71}, "reaction_energy_eV": {"HSE06": 0.5, "HISS": 0.55, "r²SCAN": 0.55, "r²SCAN+rVV10": 0.54, "RPBE": 0.51}, "eV over the neutral passivated site alone and H₂O in the gas": {"start": {"HSE06": 0.42, "HISS": 0.32, "r²SCAN": 0.15, "r²SCAN+rVV10": -0.07, "RPBE": 0.96}, "top": {"HSE06": 1.68, "HISS": 1.71, "r²SCAN": 1.44, "r²SCAN+rVV10": 1.22, "RPBE": 2.18}, "end": {"HSE06": 0.92, "HISS": 0.87, "r²SCAN": 0.69, "r²SCAN+rVV10": 0.47, "RPBE": 1.47}}, "agreement_of_the_functionals": {"spread_of_the_barrier": "0.17 eV, or 13% of HSE06's barrier", "all_give_the_reaction_energy_one_sign": true}, "paths": {"HSE06": {"distance_along_it_angstrom": [0.0, 3.18, 4.09, 5.62, 7.59, 9.35, 10.64], "uncorrected_energy_eV": [0.0, 0.61, 0.64, 1.27, 0.76, 0.55, 0.5], "lengths_angstrom": {"Si126–F232": [1.57, 1.63, 1.65, 1.99, 2.66, 2.85, 3.02], "Si126–O233": [2.87, 1.88, 1.83, 1.73, 1.64, 1.61, 1.61], "F232–H235": [2.52, 2.27, 2.18, 1.2, 0.94, 0.95, 0.95], "O233–H235": [0.96, 0.96, 0.97, 1.14, 1.7, 2.82, 2.87]}}, "r²SCAN": {"distance_along_it_angstrom": [0.0, 1.94, 4.04, 5.52, 7.45, 9.42, 11.1], "uncorrected_energy_eV": [0.0, 0.24, 0.64, 1.29, 0.83, 0.75, 0.55], "lengths_angstrom": {"Si126–F232": [1.57, 1.58, 1.64, 2.02, 2.65, 2.65, 2.94], "Si126–O233": [2.87, 2.56, 1.88, 1.74, 1.65, 1.63, 1.62], "F232–H235": [2.54, 2.16, 2.22, 1.21, 0.96, 0.94, 0.95], "O233–H235": [0.96, 0.96, 0.97, 1.14, 1.56, 2.02, 2.82]}}}, "hydrogen's_vibrations_in_r²SCAN": {"moving_atoms_with_all_others_held": ["H235"], "harmonic_modes_per_cm": {"start": [389, 1160, 3701], "top": [290, 1123, 1954], "end": [647, 894, 3243]}, "note": "The top's unstable mode needs atoms that are held here, so it isn't among these, and the top's zero-point term keeps a mode too many.", "zero_point_energy_to_add_eV": {"barrier": {"H": -0.117, "D": -0.083}, "reverse_barrier": {"H": -0.088, "D": -0.062}, "reaction_energy": {"H": -0.029, "D": -0.02}}}, "rates": {"about": "Estimates as (kT/h) exp(−barrier/kT), with any zero-point term above, and with no entropy or tunnelling. They are for atoms that already lie as at that end, so the supply of a reactant isn't in them. A barrier under 0.15 eV has none, nor has a path with no top between its ends, or an end that is held or that lies over a dip. The isotope ratio is from the harmonic partition functions of the modes above. An error of 0.1 eV is a factor of 18 at 125 °C, and of 6 at 400 °C.", "forward at 125 °C": {"log10_per_second": {"HSE06": -1.5, "HISS": -3.2, "r²SCAN": -1.9, "r²SCAN+rVV10": -1.9, "RPBE": -1.0}, "spread_in_decades": 2.2, "rate_over_that_with_D_for_every_moving_H": 2.6}, "forward at 400 °C": {"log10_per_second": {"HSE06": 4.6, "HISS": 3.6, "r²SCAN": 4.4, "r²SCAN+rVV10": 4.4, "RPBE": 4.9}, "spread_in_decades": 1.3, "rate_over_that_with_D_for_every_moving_H": 1.7}, "reverse at 125 °C": {"log10_per_second": {"HSE06": 4.4, "HISS": 3.4, "r²SCAN": 4.7, "r²SCAN+rVV10": 4.5, "RPBE": 5.0}, "spread_in_decades": 1.6, "rate_over_that_with_D_for_every_moving_H": 1.9}, "reverse at 400 °C": {"log10_per_second": {"HSE06": 8.1, "HISS": 7.5, "r²SCAN": 8.3, "r²SCAN+rVV10": 8.2, "RPBE": 8.5}, "spread_in_decades": 1.0, "rate_over_that_with_D_for_every_moving_H": 1.4}}, "electrons_in_HSE06": {"gap of Si₀.₇₅Ge₀.₂₅, eV": 0.9, "start": {"iao_charges": {"F232": -0.54, "O233": -0.76, "H234": 0.39, "H235": 0.39, "Si126": 1.91}, "localised orbitals over the valence edge of Si₀.₇₅Ge₀.₂₅": [{"eV": -3.26, "spin": "both", "filling": 1.0, "largest_shares": {"O233": 0.56, "O167": 0.13}}]}, "top": {"iao_charges": {"F232": -0.55, "O233": -0.72, "H234": 0.41, "H235": 0.44, "Si126": 1.84}}, "end": {"iao_charges": {"F232": -0.48, "O233": -0.85, "H234": 0.42, "H235": 0.45, "Si126": 1.84}}}, "ends_in_HSE06": {"start": [{"atom": "F232", "bonds_angstrom": {"Si126": 1.569}}, {"atom": "O233", "bonds_angstrom": {"H234": 0.958, "H235": 0.959}, "bond_angles_degrees": [105.0]}, {"atom": "H234", "bonds_angstrom": {"O233": 0.958}}, {"atom": "H235", "bonds_angstrom": {"O233": 0.959}}, {"atom": "Si126", "bonds_angstrom": {"F232": 1.569, "O208": 1.584, "O172": 1.605, "O204": 1.612}, "bond_angles_degrees": [104.5, 105.2, 110.4, 111.4, 111.8, 113.1]}], "end": [{"atom": "F232", "bonds_angstrom": {"H235": 0.948}}, {"atom": "O233", "bonds_angstrom": {"H234": 0.958, "Si126": 1.614}, "bond_angles_degrees": [120.0]}, {"atom": "H234", "bonds_angstrom": {"O233": 0.958}}, {"atom": "H235", "bonds_angstrom": {"F232": 0.948}}, {"atom": "Si126", "bonds_angstrom": {"O208": 1.589, "O172": 1.606, "O233": 1.614, "O204": 1.627}, "bond_angles_degrees": [103.9, 108.4, 109.9, 110.5, 111.0, 112.9]}]}, "near_atoms_in_HSE06_angstrom": {"start": {"H235": [-1.34, -0.19, -1.35], "O233": [-0.92, -0.89, -1.85], "F232": [0.87, -0.11, -0.13], "H234": [-0.45, -0.45, -2.55], "Si126": [0.94, -1.65, 0.21], "O208": [-0.48, -2.28, 0.52], "O172": [1.74, -1.72, 1.59], "O218": [0.18, 1.94, 2.21], "O206": [-0.48, 2.34, -1.91], "O162": [-2.51, 1.74, -0.42], "O164": [2.39, 1.89, 0.76], "O196": [-2.0, 0.58, 1.91], "O204": [1.72, -2.47, -0.94], "Si135": [-0.96, 1.15, 3.01], "O215": [-2.9, -2.45, -0.39], "Si158": [-1.91, 2.88, -1.38], "Si151": [-3.11, 1.36, 1.03], "O194": [1.3, -1.31, -3.22], "Si147": [-1.75, -3.24, 0.42], "O219": [-0.26, -0.02, 3.88], "O167": [-3.48, -0.74, -2.39], "Si139": [1.41, -2.73, -2.5], "O180": [0.78, 1.07, -3.92], "Si141": [0.26, 2.49, -3.36], "Si143": [3.2, -1.71, 2.22], "Si140": [-3.48, -2.28, -1.91], "Si132": [1.93, -0.06, -3.97], "O169": [-2.01, -3.71, 1.96], "O210": [0.02, -3.53, -2.68], "O211": [-4.38, 0.38, 0.91], "H124": [-2.21, -1.74, 3.96], "O160": [-2.61, -3.16, -2.95], "O200": [-0.3, -3.51, 3.95], "O223": [-2.69, 1.1, -4.23], "O192": [-4.62, -1.87, 2.24]}, "top, those over 0.1 Å from the start": {"H235": [0.0, 0.0, 0.0], "O233": [0.79, -0.28, -0.78], "F232": [-0.32, -0.54, 1.02], "H234": [0.62, -0.35, -1.72], "Si126": [0.96, -1.76, 0.11], "O208": [-0.21, -2.83, 0.12], "O172": [1.81, -1.68, 1.45], "O218": [0.09, 2.0, 2.19], "O206": [-0.45, 2.24, -1.92], "O164": [2.29, 1.9, 0.72], "O196": [-2.21, 0.72, 2.1], "O204": [1.93, -2.51, -1.01], "Si135": [-1.02, 1.22, 3.05], "O215": [-2.71, -2.32, -0.39], "Si158": [-1.9, 2.77, -1.39], "Si151": [-3.19, 1.44, 1.05], "O167": [-3.0, -0.66, -2.49], "Si139": [1.5, -2.81, -2.52], "Si140": [-3.29, -2.14, -1.9], "O169": [-1.91, -3.53, 1.98], "O211": [-4.46, 0.47, 0.89], "O160": [-2.53, -3.18, -2.88], "O223": [-2.75, 1.14, -4.45], "O192": [-4.59, -1.82, 2.16]}, "end, those over 0.1 Å from the start": {"H235": [-1.7, -0.64, 1.75], "O233": [0.2, -0.49, -0.39], "F232": [-1.4, -1.52, 1.92], "H234": [0.65, 0.36, -0.41], "Si126": [0.99, -1.81, 0.1], "O208": [-0.04, -2.98, 0.41], "O172": [1.81, -1.49, 1.44], "O218": [0.19, 2.1, 2.22], "O206": [-0.44, 2.24, -1.97], "O196": [-2.01, 0.82, 1.94], "O204": [1.96, -2.43, -1.05], "Si135": [-0.96, 1.37, 3.06], "O215": [-2.51, -2.3, -0.37], "Si158": [-1.87, 2.81, -1.47], "Si151": [-3.15, 1.52, 0.99], "Si147": [-1.59, -3.37, 0.44], "O219": [-0.31, 0.17, 3.91], "O167": [-2.97, -0.64, -2.5], "Si139": [1.49, -2.77, -2.56], "O180": [0.87, 1.05, -4.01], "Si143": [3.22, -1.62, 2.16], "Si140": [-3.18, -2.1, -1.84], "O169": [-1.99, -3.92, 1.92], "O160": [-2.51, -3.13, -2.88], "O200": [-0.28, -3.61, 3.91], "O223": [-2.74, 1.15, -4.48], "O192": [-4.58, -1.83, 2.14]}}, "other_routes_in_r²SCAN": ["Its start relaxed to quite another structure.", "Its start relaxed to quite another structure.", "Its top lies 0.09 eV under the given one's, and in it Si126–O233 doesn't change as named."], "run_times": ["r²SCAN relaxation in our DFT code (231 atoms): 51 s on 16 vCPUs (AMD EPYC).", "r²SCAN single point with a search for lower states in our DFT code, 5 runs (231 to 234 atoms): 133 to 432 s each on 16 vCPUs (AMD EPYC, Intel Xeon).", "sketches of the reaction's routes from a model of springs: 6 s on 2 vCPUs (AMD EPYC).", "searches for saddles and their ends with a learned potential, and not DFT (234 atoms): 56 s on one shared H100.", "r²SCAN single point in our DFT code, 4 runs (234 atoms): 35 to 96 s each on 16 vCPUs (AMD EPYC, Intel Xeon).", "r²SCAN relaxation of a reaction's end in our DFT code, 9 runs (231 to 234 atoms): 98 to 969 s each on 16 vCPUs (AMD EPYC, AMD EPYC 9755, Intel Xeon, Intel Xeon 6975P-C, Intel Xeon Platinum 8488C).", "r²SCAN elastic band in our DFT code, 2 runs (234 atoms): 1,399 to 2,407 s each on 16 vCPUs (AMD EPYC 9755, Intel Xeon 6975P-C).", "HSE06 relaxation in our DFT code (231 atoms): 279 s on 16 vCPUs (AMD EPYC).", "HSE06 single point with a search for lower states in our DFT code (231 atoms): 31 s on one H200.", "HSE06 relaxation of a reaction's end in our DFT code, 2 runs (234 atoms): 346 to 348 s each on 16 vCPUs (AMD EPYC).", "HSE06 elastic band in our DFT code (234 atoms): 3,105 s on 32 vCPUs (AMD EPYC).", "HSE06 single point with a search for lower states in our DFT code, 4 runs (231 to 234 atoms): 34 to 36 s each on one H100.", "HSE06 relaxation of a reaction's end in our DFT code (231 atoms): 15 s on one H200.", "HISS single point with a search for lower states in our DFT code, 4 runs (231 to 234 atoms): 48 to 54 s each on one H100.", "HISS single point with a search for lower states in our DFT code (231 atoms): 48 s on one H200.", "RPBE single point with a search for lower states in our DFT code, 5 runs (231 to 234 atoms): 89 to 122 s each on 16 vCPUs (AMD EPYC, Intel Xeon).", "r²SCAN+rVV10 single point with a search for lower states in our DFT code, 5 runs (231 to 234 atoms): 89 to 153 s each on 16 vCPUs (AMD EPYC, Intel Xeon).", "r²SCAN displacements of hydrogen in our DFT code, 3 runs (234 atoms): 152 to 718 s each on 16 vCPUs (AMD EPYC, Intel Xeon)."]}